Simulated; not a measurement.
{"formula": "Sr2GaTiO6", "space_group": "Fm-3m", "property": "orbital make-up of the electronic states", "method": {"name": "r²SCAN, with Löwdin's projections of the states", "program": "our DFT code", "known_error": "In our tests on 61 crystals, our DFT code and VASP agreed within 0.05 eV on a centre and 1 point on a share nine times in ten, but another choice of orbitals often changes a share by 10 to 60% of itself, and typically moves a centre by 0.1 eV, or by 0.3 for an early metal's d and 0.7 for a metal's p."}, "notes": ["Our DFT code projects the states on free atoms' orbitals, made orthogonal by Löwdin's method, and our own script averages over energy, so counts and shares are approximate.", "A shell's centre is the mean energy of the middle 80% of its filled states, over all its element's atoms, and its marks are the means around their 10% and 90% points. Its count includes its share of the bonds, so a formally empty shell has one too.", "What a shell has below the lowest energy that is counted, as in the 2s bands of N, O and F, is left out, so its count can be short.", "Energies are from the Fermi level, and states are counted down to −12 eV, or −17 for Ga 4s. A shell may have gaps between its marks, so its centre is a mean and needn't be a level. Weight in a distant band can pull a mark far out, and the centre too.", "Densities of states are of both spins, and are converged to about 5%, except beside narrow peaks and in dips. Those at the Fermi level are averaged over about 0.1 eV, so beside a steep edge they take in its tail.", "The rest of the states lies in shells that aren't named, such as most elements' outer s, or in no orbital, as between the atoms. Most metals' empty p shells aren't projected on, so their neighbours' counts and shares take in part of that weight.", "The empty d shell of Sr is projected on for the shares, and not for the counts.", "The d shell of Sr is wide enough to take in part of the neighbours' states, so its weight at the Fermi level can be too high.", "The remaining notes are on the crystal's structure and ground state.", "r²SCAN can give a metal moments that are too large, or that the real one lacks, and can choose the wrong order."], "caution": "The crystal's structure or ground state is in some doubt; see the notes after the results.", "structure": {"cell": {"a": 7.812}, "sites": [["Sr", "8c", 0.25, 0.25, 0.25], ["Ga", "4a", 0, 0, 0], ["Ti", "4b", 0.5, 0.5, 0.5], ["O", "24e", 0.2511, 0, 0]], "relaxed_in": "r²SCAN", "starting_structure": "a calculated one from the Alexandria database"}, "values": {"filled_shells": {"Ga 4s": {"electrons_per_atom": 0.4, "centre_eV": -5.86, "lower_mark_eV": -6.1, "upper_mark_eV": -5.2}, "Ga 4p": {"electrons_per_atom": 0.7, "centre_eV": -3.71, "lower_mark_eV": -4.3, "upper_mark_eV": -1.8}, "Ti 3d": {"electrons_per_atom": 2.0, "centre_eV": -3.0, "lower_mark_eV": -4.5, "upper_mark_eV": -1.6}, "O 2p": {"electrons_per_atom": 5.0, "centre_eV": -1.95, "lower_mark_eV": -4.2, "upper_mark_eV": -0.4}}, "states_at_the_fermi_level_per_eV_per_atom": 0.41, "mean_states_per_eV_per_atom_in_ranges_from_the_fermi_level": {"−1.5 to 0 eV": 0.87, "−0.3 to 0 eV": 0.67, "0 to 0.3 eV": 0.25, "0 to 1.5 eV": 0.068}, "shares_at_the_fermi_level_percent": {"O 2p": 96, "Sr 4d": 2, "the rest": 2}, "states_at_the_fermi_level_per_eV_per_atom_of_its_element": {"Sr 4d": 0.035, "Ga 4s": 0.0, "Ga 4p": 0.01, "Ti 3d": 0.015, "O 2p": 0.65}}, "ground_state": {"method": "r²SCAN", "program": "our DFT code", "energy_above_hull_meV_per_atom": 69, "magnetic_order": "ferromagnetic", "kind_of_order_is_decided_in_this_method": false}, "notes_on_the_results": {"notes": ["Within 1.5 eV of the Fermi level the density of states, per eV and atom and averaged over about 0.1 eV, is highest (1.07) at −0.45 eV. Within 1.5 eV of the Fermi level it is lowest (0.000) at the upper end of that range.", "The remaining notes are on the crystal's structure and ground state.", "The magnetic order is undecided, since the lowest states are too close to rank with confidence.", "The crystal's carriers and moments are those of holes in its anions' p bands. A functional without exact exchange spreads such holes too far, and so can a hybrid on the same symmetric structure. A real crystal would probably trap them, on single anions or in bonds between two, and not be a magnetic metal."]}, "run_times": {"this_property": ["Our DFT code, r²SCAN single point with density of states, 2 runs (10 atoms, 8×8×8 k-mesh, 15×15×15 k-mesh for the density of states, spin-polarised): 18 s each on 16 vCPUs (Intel Xeon).", "Of these, the runs added for the analysis of the shells (methods run: r²SCAN) used 4.8 vCPU-minutes.", "Of these, the runs added for the analysis of the Fermi level (methods run: r²SCAN) used 4.8 vCPU-minutes.", "A calculation may also rest on runs that weren't added for it."]}}